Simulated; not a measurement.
{"formula": "Pb2MnSnCl8", "space_group": "P2/m", "property": "effective masses", "method": {"name": "r²SCAN+U+rVV10 without spin–orbit coupling or phonons, as the bare bands' conductivity masses, averaged over each edge's carriers at 300 K", "program": "The DFT code and BoltzTraP2 26.3.1", "known_error": "We have no test on magnets, whose masses depend strongly on the functional and the U."}, "notes": ["A carrier's mass is the harmonic mean over directions.", "The distance to the next band is the least at one k-point, among the states within 0.1 eV of the edge.", "Spin–orbit coupling on its heavy atoms can change the masses markedly.", "The moments are held in their order, which a real crystal may have lost at 300 K. Another order, even of nearly the same energy, can halve or double a heavy mass.", "These masses can depend strongly on the U, and with the same U two codes differed by a quarter in one of our tests. Real carriers in such a crystal may hop as small polarons, which are left out.", "The remaining notes are on the crystal's structure and ground state.", "In our tests on five chlorides and bromides, the gap in r²SCAN with a U was up to 1.5 eV too narrow.", "With spin–orbit coupling a gap in r²SCAN+U+rVV10 is usually too narrow, so it needn't be nearer the real one than the gap without.", "r²SCAN+U+rVV10 can choose the wrong magnetic order, or give one to a crystal that really has none."], "values": {"electron_mass_mₑ": 1.2, "electron_masses_by_direction_mₑ": {"at 6° from [10−1]": 0.79, "along b": 0.97, "at 9° from [101]": 8.8}, "electron_density_of_states_mass_mₑ": 2.3, "effective_density_of_conduction_states_at_300_K_per_cm3": 9e+19, "distance_to_the_next_conduction_band_of_its_spin_eV": 0.04, "hole_mass_mₑ": 1.7, "hole_masses_by_direction_mₑ": {"along b": 1.0, "at 21° from [101]": 1.7, "at 23° from [10−1]": 4.5}, "hole_density_of_states_mass_mₑ": 2.5, "effective_density_of_valence_states_at_300_K_per_cm3": 9.7e+19, "distance_to_the_next_valence_band_of_its_spin_eV": 0.18}, "structure": {"cell": {"a": 6.292, "b": 8.342, "c": 6.545, "beta": 90.14}, "sites": [["Pb", "2i", 0, 0.2383, 0], ["Mn", "1g", 0.5, 0, 0.5], ["Sn", "1h", 0.5, 0.5, 0.5], ["Cl", "2m", 0.2769, 0, 0.824], ["Cl", "2n", 0.2519, 0.5, 0.8543], ["Cl", "4o", 0.267, 0.2267, 0.3605]], "relaxed_in": "r²SCAN+U+rVV10 (U = 1.7 eV on Mn)", "starting_structure": "a calculated one from the Alexandria database"}, "ground_state": {"method": "r²SCAN+U+rVV10", "program": "dft", "energy_above_hull_meV_per_atom": 70, "magnetic_order": "antiferromagnetic"}, "notes_on_the_results": {"notes": ["The magnetic cell is twice as large as the crystal's primitive cell. That folds the bands, so the next band can be the same one, brought from another wavevector."]}, "run_times": {"this_property": ["r²SCAN+U+rVV10 single point with band energies, 7 runs (24 atoms, 54 k-points, spin-polarised): from 19 s (bands at 2 k-points) to 3.7 min (bands at 320 k-points) on 16 vCPUs, summing to 12 min.", "BoltzTraP2, band interpolation and Boltzmann transport (24 atoms, 14 bands, 497 irreducible k-points): 14 s on 4 vCPUs (AMD EPYC).", "Together these used 3.3 vCPU-hours."]}}